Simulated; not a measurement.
{"formula": "Mg2Au2Al3", "space_group": "C2/m", "property": "Bader charges", "method": {"name": "r²SCAN, with Bader's analysis of the density", "program": "our DFT code", "known_error": "In our tests on over 100 crystals, our DFT code's and VASP's mean charges of an element differed by 0.01 e in the median, and by about 0.3 e at most, in perchlorates, where our DFT code's match a calculation with all the electrons."}, "notes": ["Sites are numbered by element in the order of the structure's list, and are given only where an element's atoms differ by 0.05 e or more.", "A Bader charge is not an oxidation state: in a salt it's usually smaller, and in an alloy it also counts how the atoms share the space.", "Our own script averages the atoms' charges, and gives any maximum of the density on a bond between two like atoms of a non-metal or metalloid to those atoms.", "Electrons between the atoms, as in an electride, count as an atom's unless the density has a maximum there.", "The values leave out spin–orbit coupling."], "values": {"mean_charges_e": {"Mg": 1.59, "Au": -3.3, "Al": 1.14}, "charges_of_unlike_sites_e": {"Al1": 1.41, "Al2": 1.01}, "mean_basin_volumes_Å3": {"Mg": 6.6, "Au": 37.4, "Al": 12.9}}, "structure": {"cell": {"a": 9.601, "b": 4.172, "c": 6.923, "beta": 114.05}, "sites": [["Mg", "4i", 0.3459, 0, 0.2009], ["Au", "4i", 0.3588, 0, 0.7851], ["Al", "2a", 0, 0, 0], ["Al", "4i", 0.1188, 0, 0.4435]], "relaxed_in": "r²SCAN", "starting_structure": "a calculated one from the Alexandria database"}, "ground_state": {"method": "r²SCAN", "program": "our DFT code", "energy_above_hull_meV_per_atom": 53, "magnetic_order": "none"}, "run_times": {"this_property": ["Our DFT code, r²SCAN single point with Bader charges (7 atoms, 720 k-points): 8 s on 16 vCPUs (AMD EPYC)."]}}